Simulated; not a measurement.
{"formula": "CaAl2Si2O7(OH)2·H2O", "space_group": "Cmcm", "property": "phonon spectrum", "method": {"name": "harmonic phonons by finite displacements in r²SCAN", "program": "Our DFT code for the forces and phonopy 4.13 for the interpolation, with our own scripts for the force constants and sums", "known_error": "In our tests of r²SCAN, 11 of 136 crystals with a measured structure had an imaginary mode, and in 7 crystals whose lowest mode was at 20i to 73i cm⁻¹, VASP's lay within 9 cm⁻¹ of it."}, "notes": ["The force constants are from frozen waves at 6 distinct wavevectors, on a superlattice that is at least 10 Å across.", "The LO–TO splitting is from Born charges and ε∞ found by perturbation theory in our DFT code with r²SCAN.", "The optical frequencies at Γ are without the shift of the longitudinal modes.", "The zone's boundary is listed only where a wave doubles the cell.", "The dispersion's lines are in the reciprocal axes of the conventional cell, and run from Γ up to the wave that doubles the primitive cell. A point with * is interpolated, which is least sure for the lowest branches, and can make a real mode imaginary. At ζ = 0 the longitudinal modes have their shift for that direction. Only the lowest and the highest modes are listed, and … stands for the rest.", "A negative frequency is an imaginary one.", "Wavevectors q are in the reciprocal axes of the conventional cell. After ≡ comes the shortest equivalent one.", "The remaining notes are on the crystal's structure and ground state.", "The gap in r²SCAN is typically 20 to 30% too narrow, by our tests."], "caution": "Some of these results are doubtful; see the notes after them.", "values": {"has_imaginary_modes": true, "most_imaginary_frequency_cm-1": -59, "most_imaginary_at": "q = (1, 0, 0) ≡ (0, 1, 0)", "highest_frequency_cm-1": 3738, "optical_frequencies_at_gamma_cm-1": [-32, -13, 93, 98, 135, 146, 147, 152, 166, 183, 201, 212, 212, 214, 214, 223, 240, 244, 244, 254, 258, 262, 265, 274, 278, 281, 284, 291, 295, 309, 317, 323, 340, 344, 347, 347, 351, 360, 384, 395, 403, 403, 410, 411, 417, 424, 431, 437, 442, 456, 460, 463, 482, 487, 493, 501, 502, 515, 525, 532, 539, 541, 547, 560, 564, 564, 569, 573, 576, 579, 587, 594, 622, 638, 671, 675, 682, 692, 702, 747, 761, 790, 832, 852, 860, 878, 898, 910, 912, 919, 937, 938, 957, 958, 968, 985, 986, 1011, 1019, 1041, 1064, 1527, 1533, 3527, 3527, 3593, 3618, 3689, 3691, 3722, 3722], "highest_longitudinal_frequency_at_gamma_cm-1": 3738, "frequencies_at_zone_boundary_cm-1": {"q = (1, 0, 0) ≡ (0, 1, 0)": [-59, 43, 50, 70, 74, 129, 137, 158, 161, 163, 165, 167, 206, 210, 216, 221, 231, 239, 242, 256, 258, 267, 269, 272, 273, 274, 276, 280, 288, 293, 295, 299, 305, 315, 317, 322, 327, 346, 354, 364, 372, 374, 375, 376, 383, 392, 394, 406, 413, 455, 459, 460, 463, 466, 480, 482, 484, 499, 502, 509, 515, 518, 528, 529, 537, 544, 545, 546, 548, 558, 559, 569, 588, 598, 611, 613, 618, 670, 673, 696, 698, 723, 771, 775, 799, 823, 841, 843, 848, 849, 911, 916, 959, 960, 962, 982, 982, 988, 991, 1018, 1022, 1022, 1027, 1054, 1530, 1540, 3525, 3527, 3591, 3595, 3693, 3694, 3736, 3737], "q = (1, 0, 1/2) ≡ (0, 1, 1/2)": [-42, -42, 69, 69, 132, 132, 153, 153, 165, 165, 176, 176, 186, 186, 221, 221, 237, 237, 249, 249, 258, 258, 268, 268, 272, 272, 283, 283, 294, 294, 311, 311, 313, 313, 323, 323, 331, 331, 351, 351, 367, 367, 373, 373, 382, 382, 404, 404, 425, 425, 461, 461, 468, 468, 480, 480, 487, 487, 499, 499, 508, 508, 532, 532, 539, 539, 545, 545, 549, 549, 575, 575, 588, 588, 612, 612, 676, 676, 683, 683, 695, 695, 786, 786, 796, 796, 846, 846, 846, 846, 914, 914, 961, 961, 967, 967, 990, 990, 1004, 1004, 1025, 1025, 1040, 1040, 1535, 1535, 3526, 3526, 3593, 3593, 3693, 3693, 3736, 3736], "q = (0, 0, 1/2)": [-25, -25, 57, 57, 60, 60, 121, 121, 152, 152, 170, 170, 181, 181, 219, 219, 220, 220, 240, 240, 246, 246, 256, 256, 264, 264, 283, 283, 289, 289, 303, 303, 329, 329, 339, 339, 342, 342, 345, 345, 375, 375, 380, 380, 407, 407, 419, 419, 424, 424, 448, 448, 460, 460, 474, 474, 480, 480, 517, 517, 518, 518, 538, 538, 544, 544, 562, 562, 576, 576, 581, 581, 590, 590, 628, 628, 674, 674, 685, 685, 700, 700, 778, 778, 786, 786, 856, 856, 900, 900, 911, 911, 938, 938, 958, 958, 963, 963, 985, 985, 1028, 1028, 1063, 1063, 1530, 1530, 3527, 3527, 3617, 3617, 3690, 3690, 3723, 3723], "q = (1/2, 1/2, 0)": [73, 97, 104, 126, 132, 138, 144, 157, 157, 162, 175, 183, 189, 190, 202, 215, 216, 224, 228, 230, 240, 242, 249, 266, 267, 270, 270, 282, 303, 310, 311, 318, 320, 328, 347, 355, 360, 360, 362, 374, 375, 376, 378, 390, 393, 396, 412, 416, 428, 430, 434, 443, 450, 455, 463, 474, 484, 494, 495, 496, 504, 507, 511, 528, 529, 533, 548, 552, 554, 559, 574, 577, 585, 593, 616, 618, 666, 672, 676, 681, 700, 702, 723, 775, 800, 816, 859, 866, 901, 909, 925, 926, 927, 931, 940, 944, 976, 1003, 1006, 1014, 1017, 1040, 1047, 1048, 1529, 1531, 3523, 3525, 3592, 3599, 3690, 3691, 3725, 3727], "q = (1/2, 1/2, 1/2)": [100, 100, 120, 120, 137, 137, 157, 157, 161, 161, 172, 172, 187, 187, 209, 209, 226, 226, 230, 230, 239, 239, 263, 263, 271, 271, 277, 277, 305, 305, 313, 313, 329, 329, 342, 342, 359, 359, 372, 372, 378, 378, 384, 384, 392, 392, 415, 415, 424, 424, 444, 444, 448, 448, 460, 460, 478, 478, 497, 497, 505, 505, 511, 511, 533, 533, 544, 544, 572, 572, 582, 582, 590, 590, 614, 614, 670, 670, 679, 679, 693, 693, 775, 775, 790, 790, 861, 861, 904, 904, 922, 922, 933, 933, 939, 939, 985, 985, 1024, 1024, 1033, 1033, 1037, 1037, 1530, 1530, 3524, 3524, 3595, 3595, 3690, 3690, 3726, 3726]}, "dispersion_cm-1": {"(ζ, 0, 0)": {"ζ = 0": [-32, 0, 0, 0, 92, 93, 98, 135, 146, 147, 152, 166, 189, 201, 212, 212, 214, "…", 3618, 3689, 3691, 3722, 3722], "ζ = 1/2*": [72, 92, 98, 120, 125, 153, 155, 159, 164, 167, 172, 173, 186, 187, 195, "…", 3600, 3690, 3691, 3724, 3726], "ζ = 1": [-59, 43, 50, 70, 74, 129, 137, 158, 161, 163, 165, 167, 206, 210, 216, "…", 3595, 3693, 3694, 3736, 3737]}, "(0, ζ, 0)": {"ζ = 0": [-32, -13, 0, 0, 0, 93, 98, 135, 146, 147, 152, 176, 183, 201, 212, 212, 214, "…", 3618, 3689, 3691, 3722, 3738], "ζ = 1/2*": [-56, 31, 74, 91, 93, 125, 128, 148, 150, 157, 163, 168, 178, 198, 206, "…", 3603, 3691, 3692, 3732, 3737], "ζ = 1": [-59, 43, 50, 70, 74, 129, 137, 158, 161, 163, 165, 167, 206, 210, 216, "…", 3595, 3693, 3694, 3736, 3737]}, "(0, 0, ζ)": {"ζ = 0": [-32, -13, 0, 0, 0, 98, 98, 135, 146, 152, 166, 183, 201, 212, 212, 214, 214, "…", 3618, 3689, 3691, 3722, 3725], "ζ = 1/4*": [-30, -17, 28, 30, 62, 84, 85, 143, 153, 155, 163, 180, 185, 194, 216, "…", 3618, 3689, 3691, 3722, 3724], "ζ = 1/2": [-25, -25, 57, 57, 60, 60, 121, 121, 152, 152, 170, 170, 181, 181, 219, 219, 220, 220, 240, 240, 246, 246, 256, 256, 264, 264, 283, 283, 289, 289, "…", 1530, 1530, 3527, 3527, 3617, 3617, 3690, 3690, 3723, 3723]}}, "density_of_states": {"bin_width_cm-1": 200, "percent_of_modes": [12, 27, 26, 10, 12, 5, 0, 2, 0, 0, 0, 0, 0, 0, 0, 0, 0, 3, 4], "percent_imaginary": 0.3}, "mean_frequency_cm-1": null, "zero_point_energy_meV_per_atom": null, "vibrational_entropy_J_per_K_mol_atoms": null, "isochoric_heat_capacity_J_per_K_mol_atoms": null}, "structure": {"cell": {"a": 5.823, "b": 8.824, "c": 13.136}, "sites": [["Ca", "4c", 0, 0.1656, 0.25], ["Al", "8d", 0.25, 0.25, 0], ["H", "8f", 0, 0.0348, 0.5644], ["H", "8f", 0, 0.1645, 0.6882], ["Si", "8f", 0, 0.4826, 0.6327], ["O", "4c", 0, 0.4502, 0.25], ["O", "4c", 0, 0.8962, 0.25], ["O", "8f", 0, 0.1427, 0.552], ["O", "8f", 0, 0.3602, 0.0652], ["O", "16h", 0.2293, 0.3819, 0.6153]], "relaxed_in": "r²SCAN", "starting_structure": "a measured one from the Crystallography Open Database"}, "ground_state": {"method": "r²SCAN", "program": "our DFT code", "energy_above_hull_meV_per_atom": 0, "magnetic_order": "none"}, "notes_on_the_results": {"notes": ["There are imaginary modes at 4 of the 6 wavevectors that were calculated. The lowest calculated mode is 59i cm⁻¹ at the zone-boundary point q = (1, 0, 0) ≡ (0, 1, 0). It has 70% of its kinetic energy on O and 12% on Al, and moves the atoms mostly along a. So the crystal would distort at 0 K, unless zero-point motion prevents it. Heat can make such a structure stable, which harmonic phonons can't show.", "The sums over the modes don't count as values, since they need every mode to be real. With every imaginary mode, which is 0.3% of all, taken as a real one of the same size, the sums over the zone give a mean frequency of 733 cm⁻¹, a zero-point energy of 136.3 meV per atom, and at 298 K an entropy of 12.5 and a heat capacity of 14.6 J/(K·mol of atoms). The lowest gap in the spectrum runs from 832 to 841 cm⁻¹."]}, "run_times": {"this_property": ["Our DFT code, r²SCAN single point (38 atoms, 64 k-points): 58 s on 4 vCPUs (Intel Xeon).", "Our DFT code, r²SCAN single point, 152 runs: from 7 s (38 atoms, 64 k-points) to 84 s (76 atoms, 32 k-points) on 16 vCPUs, summing to 95 min.", "Our DFT code, r²SCAN DFPT permittivity and Born charges with their ground state (38 atoms, 32 k-points, further k-points of its own for the field's response): 22 s on 16 vCPUs (Intel Xeon).", "phonopy, phonon spectrum and thermal properties from given force constants (38 atoms): 10 s on 4 vCPUs (AMD EPYC).", "phonopy, phonon density of states from given force constants (38 atoms): 5 s on 4 vCPUs (AMD EPYC).", "phonopy, phonon dispersion from given force constants (38 atoms): 2 s on 4 vCPUs (AMD EPYC).", "Together these used 25 vCPU-hours."]}}